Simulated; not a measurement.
{"formula": "BaAgCrSe3", "space_group": "P2_1/m", "property": "electric field gradients and quadrupole couplings", "method": {"name": "r²SCAN", "program": "dft", "known_error": "In our tests on 74 crystals, none a known magnet or with a U, 83 quadrupole couplings lay typically 10% from the measured ones, but small ones can be far off, and in four salts with nearly degenerate d orbitals Fe's Mössbauer splittings were mostly 1.6 to 3 times too large."}, "notes": ["The gradients are for atoms at rest. Vzz is the tensor's principal value of largest size. A coupling is the size of eQVzz/h, for the isotope's tabulated quadrupole moment Q (Stone, IAEA, INDC(NDS)-0833, 2021). A site's number counts its element's sites in the structure's order.", "The gradients are those of the magnetic state, whose order, uneven filling of the orbitals or slight distortion can give a site a gradient or an asymmetry that the structure's symmetry forbids. Where it makes a site's atoms differ, the largest is given. An NQR line leaves out the hyperfine field of that order, which would split it.", "The remaining notes are on the crystal's structure and ground state.", "r²SCAN can choose the wrong magnetic order, or give one to a crystal that really has none."], "caution": "Some of these results are doubtful; see the notes after them.", "values": {"sites": {"Ag": {"Vzz_1e21_V_per_m2": 2.04, "asymmetry": 0.68}, "Ba": {"Vzz_1e21_V_per_m2": -3.25, "asymmetry": 0.4, "Vzz_axis": "towards a neighbouring Ag", "isotope": "137Ba", "quadrupole_coupling_size_MHz": 18.5, "highest_NQR_line_MHz": 9.51}, "Cr": {"Vzz_1e21_V_per_m2": -1.31, "asymmetry": 0.49, "isotope": "53Cr", "quadrupole_coupling_size_MHz": 4.76, "highest_NQR_line_MHz": 2.47}, "Se1": {"Vzz_1e21_V_per_m2": -6.83, "asymmetry": 0.33}, "Se2": {"Vzz_1e21_V_per_m2": -5.57, "asymmetry": 0.54}, "Se3": {"Vzz_1e21_V_per_m2": 11.2, "asymmetry": 0.89}}}, "structure": {"cell": {"a": 7.901, "b": 4.066, "c": 9.537, "beta": 108.36}, "sites": [["Ag", "2e", 0.0837, 0.25, 0.0969], ["Ba", "2e", 0.2321, 0.25, 0.7718], ["Cr", "2e", 0.672, 0.25, 0.6456], ["Se", "2e", 0.1173, 0.25, 0.3773], ["Se", "2e", 0.5412, 0.25, 0.3702], ["Se", "2e", 0.7127, 0.25, 0.9387]], "relaxed_in": "r²SCAN", "starting_structure": "a calculated one from the Open Quantum Materials Database"}, "ground_state": {"method": "r²SCAN", "program": "dft", "energy_above_hull_meV_per_atom": 52, "magnetic_order": "antiferromagnetic", "kind_of_order_is_decided_in_this_method": false}, "notes_on_the_results": {"notes": ["Where the asymmetry is near 1, Vzz's sign and axis say little.", "The remaining notes are on the crystal's structure and ground state.", "The magnetic order is undecided, since the lowest states are too close to rank with confidence.", "The gap depends on the order: in r²SCAN and on the same k-points, another state, with a net moment of 3.0 μB per formula unit, has a gap that is 0.11 eV narrower.", "Without a U, the gap in r²SCAN of a compound with moments on an open d shell can be several times too narrow."]}, "run_times": {"this_property": ["r²SCAN single point with electric field gradients (24 atoms, 72 k-points, spin-polarised): 47 s on 16 vCPUs (AMD EPYC)."]}}